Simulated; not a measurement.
{"material": "amorphous Si₉₁Mg₉ oxide", "family": "silicate glasses and oxynitrides", "design": {"base": "Si", "second": "Mg", "second_percent": 9, "third": null, "third_percent": 0, "fourth": null, "fourth_percent": 0, "nitrogen": 0}, "nominal_atomic_percent": {"Mg": 3.09, "O": 65.64, "Si": 31.27}, "method": "One cell of this glass, which learned potentials quenched from the melt and DFT then relaxed. One cell's values scatter about the glass's. Springs kept the hot anions from pairing. So fast a quench leaves more disorder than a real glass has, and the composition may really crystallise or unmix. VASP then calculated the cells in r²SCAN+rVV10 at one k-point, without spin. A cell counts as relaxed if no force is over 0.15 eV/Å. A learned potential proposes how the ions follow a strain or a field, and directions in which it slides are pinned. That can leave one cell's modulus a fifth too high. The moduli are Voigt's averages, an upper bound. Neighbours are counted within 1.32 times the cation's usual distance to its three nearest anions, and their means are over the cations. The mean bond length averages each kind of bond's median. The formation energy is from the elements' crystals and molecules, whose runs had their own cutoff and k-meshes, with no correction. The electrons' responses are plain r²SCAN's. The spectrum is of independent electrons on a finer mesh, with the empty bands raised by HSE06's shift. Tauc's line is fitted where α is 30,000 to 200,000 per cm, and no gap is given where it ends well below the cells' lowest transitions. The index is at 633 nm, from ε∞ in a finite field, with that spectrum's dispersion.", "check_against_measurements": {"summary": "Against measurements on dense films and bulk glasses of oxides and oxynitrides, this method's mean error, and its root-mean-square error in a change, were: density 1% low and 5% (45 cases); Young's modulus 18% low and 21% (29 cases); index 1% high and 3% (34 cases); dielectric constant κ 3% low and 37% (76 cases); Tauc gap 13% low and 23% (31 cases, and 1 with no value). Over amorphous materials of all sorts, they were 1% high and 2% for 50 bond lengths, and 1% high and 13% for 53 coordination numbers. No formation energy or thermal conductivity was compared.", "properties": {"density": {"bar": "met", "least_change_taken_as_resolved": "12%"}, "Young's modulus": {"bar": "missed, with an error in a change of 21% (23% among films), against a bar of 11% and 64% for predicting no change", "least_change_taken_as_resolved": "26%"}, "refractive index": {"bar": "missed, with an error in a change of 4.1% among films, against a bar of 3.5% and 19% for predicting no change", "least_change_taken_as_resolved": "7%"}, "dielectric constant κ": {"bar": "missed, with an error in a change of 37% (45% among films), against a bar of 15% and 90% for predicting no change", "least_change_taken_as_resolved": "57%"}, "Tauc gap": {"bar": "missed, with an error in a change of 23%, against a bar of 9% and 39% for predicting no change", "least_change_taken_as_resolved": "26%"}, "mean bond length": {"bar": "missed, with an error in a change of 2.7% among films, against a bar of 2% and 22% for predicting no change", "least_change_taken_as_resolved": "4%"}, "mean coordination number": {"bar": "missed, with an error in a change of 13% (15% among films), against a bar of 10% and 69% for predicting no change", "least_change_taken_as_resolved": "17%"}}}, "atoms_in_the_cell": {"Mg": 3, "O": 65, "Si": 31}, "density_g_per_cm3": 2.37, "youngs_modulus_gpa": 83.199, "mean_coordination": 4.088, "mean_bond_length_angstrom": 1.666, "formation_energy_ev_per_atom": -2.98, "bulk_modulus_gpa": 45.909, "shear_modulus_gpa": 34.725, "failures": [], "structure_from_the_learned_potential": {"cubic_cell_side_angstrom": 11.183, "positions_angstrom": {"Mg": [[4.717, 8.673, 3.098], [4.113, 5.928, 3.034], [0.371, 4.807, 7.301]], "O": [[3.114, 7.693, 2.552], [9.528, 6.209, 0.945], [7.243, 8.799, 4.221], [4.275, 10.145, 10.29], [0.106, 4.293, 1.431], [1.361, 9.128, 1.073], [0.055, 0.177, 1.006], [6.517, 10.524, 0.292], [7.504, 0.174, 4.781], [2.593, 3.151, 5.659], [7.047, 6.157, 0.236], [4.998, 1.402, 9.686], [4.15, 1.36, 7.15], [1.968, 10.361, 7.968], [4.549, 5.67, 0.977], [4.934, 7.783, 5.141], [2.416, 6.949, 0.09], [8.743, 9.87, 7.901], [8.084, 10.553, 2.349], [3.497, 3.672, 8.02], [10.241, 2.241, 10.794], [4.396, 6.14, 7.177], [2.74, 8.205, 6.666], [2.168, 4.538, 3.033], [9.733, 9.077, 5.586], [5.91, 2.274, 4.909], [10.894, 3.957, 8.796], [3.905, 0.903, 0.918], [3.918, 5.575, 9.646], [11.045, 9.7, 3.197], [6.264, 2.775, 7.839], [2.446, 0.821, 9.981], [0.27, 7.425, 4.669], [10.137, 5.525, 3.426], [8.722, 2.483, 8.67], [2.497, 4.299, 0.383], [5.836, 3.085, 2.416], [7.56, 1.634, 1.036], [5.374, 8.128, 0.284], [1.778, 2.239, 1.795], [9.938, 5.626, 6.036], [6.568, 9.112, 9.3], [7.353, 6.611, 5.67], [1.907, 5.757, 7.787], [2.104, 11.034, 2.653], [5.783, 7.014, 2.619], [0.015, 0.252, 9.432], [0.674, 6.821, 2.001], [8.96, 7.334, 7.594], [3.02, 6.097, 4.931], [3.784, 1.734, 3.413], [4.258, 4.227, 4.148], [1.075, 9.776, 5.504], [7.963, 4.739, 7.42], [0.9, 4.84, 5.211], [8.136, 2.388, 3.507], [6.57, 8.932, 6.758], [0.091, 8.611, 7.623], [9.025, 11.045, 10.999], [5.517, 10.382, 3.168], [8.236, 2.406, 6.117], [1.601, 1.748, 7.676], [8.063, 4.174, 1.627], [6.451, 0.146, 7.852], [8.784, 4.446, 10.313]], "Si": [[7.411, 2.808, 2.122], [9.75, 3.307, 9.643], [2.536, 4.49, 4.681], [2.955, 2.471, 7.095], [7.463, 1.785, 4.853], [10.447, 0.639, 10.838], [1.626, 3.816, 1.656], [1.493, 9.201, 6.972], [11.09, 9.021, 4.666], [9.697, 8.749, 7.204], [7.105, 9.853, 7.965], [1.466, 0.509, 8.745], [8.485, 6.068, 6.697], [1.933, 7.674, 1.457], [3.71, 7.068, 6.05], [3.362, 5.288, 8.157], [7.822, 0.043, 0.892], [0.794, 10.325, 1.994], [7.805, 3.111, 7.516], [3.925, 0.532, 10.533], [6.569, 8.017, 5.449], [7.043, 10.311, 3.602], [5.701, 9.453, 10.611], [3.3, 5.614, 11.101], [8.344, 5.225, 0.44], [5.463, 1.409, 8.13], [10.932, 5.901, 4.757], [5.802, 6.764, 1.04], [10.7, 5.724, 1.916], [2.93, 1.161, 2.182], [4.937, 2.808, 3.739]]}}, "structure_relaxed_by_dft": {"cubic_cell_side_angstrom": 11.16, "positions_angstrom": {"Mg": [[4.705, 8.668, 3.09], [4.097, 5.927, 3.044], [0.379, 4.802, 7.28]], "O": [[3.11, 7.683, 2.544], [9.504, 6.213, 0.93], [7.242, 8.769, 4.19], [4.24, 10.123, 10.264], [0.087, 4.279, 1.438], [1.351, 9.115, 1.061], [0.044, 0.181, 1.011], [6.489, 10.497, 0.274], [7.507, 0.163, 4.776], [2.583, 3.143, 5.648], [7.018, 6.14, 0.225], [4.991, 1.403, 9.679], [4.139, 1.342, 7.14], [1.981, 10.341, 7.973], [4.528, 5.652, 0.987], [4.929, 7.763, 5.121], [2.416, 6.938, 0.079], [8.726, 9.855, 7.91], [8.072, 10.529, 2.331], [3.493, 3.653, 8.009], [10.217, 2.243, 10.787], [4.412, 6.114, 7.15], [2.752, 8.194, 6.662], [2.181, 4.533, 3.011], [9.704, 9.054, 5.589], [5.907, 2.263, 4.903], [10.894, 3.943, 8.777], [3.903, 0.892, 0.933], [3.929, 5.562, 9.623], [11.013, 9.679, 3.198], [6.252, 2.773, 7.828], [2.432, 0.846, 9.974], [0.279, 7.414, 4.669], [10.097, 5.527, 3.42], [8.715, 2.468, 8.657], [2.47, 4.288, 0.36], [5.821, 3.085, 2.411], [7.526, 1.629, 1.021], [5.341, 8.107, 0.283], [1.772, 2.229, 1.79], [9.926, 5.623, 6.035], [6.527, 9.075, 9.265], [7.349, 6.589, 5.651], [1.924, 5.75, 7.748], [2.095, 11.003, 2.66], [5.772, 7.002, 2.62], [0.007, 0.253, 9.413], [0.679, 6.8, 1.996], [8.936, 7.32, 7.599], [3.012, 6.09, 4.915], [3.77, 1.737, 3.422], [4.258, 4.226, 4.155], [1.07, 9.768, 5.51], [7.951, 4.727, 7.417], [0.899, 4.827, 5.188], [8.124, 2.377, 3.488], [6.573, 8.918, 6.723], [0.096, 8.597, 7.621], [8.997, 11.018, 10.961], [5.512, 10.373, 3.163], [8.231, 2.404, 6.105], [1.588, 1.74, 7.655], [8.053, 4.169, 1.611], [6.442, 0.147, 7.839], [8.771, 4.448, 10.275]], "Si": [[7.394, 2.805, 2.107], [9.742, 3.301, 9.625], [2.531, 4.478, 4.667], [2.945, 2.455, 7.079], [7.462, 1.775, 4.841], [10.418, 0.639, 10.817], [1.614, 3.805, 1.646], [1.503, 9.185, 6.974], [11.064, 9.008, 4.671], [9.678, 8.734, 7.21], [7.088, 9.83, 7.946], [1.46, 0.514, 8.735], [8.471, 6.056, 6.695], [1.93, 7.663, 1.447], [3.707, 7.051, 6.037], [3.376, 5.271, 8.133], [7.795, 0.039, 0.875], [0.782, 10.304, 1.995], [7.795, 3.101, 7.507], [3.91, 0.537, 10.521], [6.564, 7.994, 5.42], [7.041, 10.287, 3.59], [5.666, 9.425, 10.579], [3.293, 5.597, 11.071], [8.325, 5.222, 0.425], [5.45, 1.406, 8.119], [10.909, 5.893, 4.746], [5.78, 6.748, 1.04], [10.668, 5.72, 1.91], [2.921, 1.154, 2.192], [4.931, 2.806, 3.74]]}}, "run_times": ["melt and quench on the learned potential PET-MAD-S 1.6, 3 runs (99 atoms): 3,686 to 6,703 s each on 4 vCPUs (AMD EPYC, Intel Xeon).", "r²SCAN+rVV10 relaxation in VASP, 6 runs (99 atoms): 235 to 342 s each on 16 vCPUs (AMD EPYC, Intel Xeon).", "r²SCAN response to a field in VASP, 4 runs (99 atoms): 782 to 1,574 s each on 16 vCPUs (AMD EPYC, Intel Xeon).", "r²SCAN+rVV10 force constants in VASP, 4 runs (99 atoms): 446 to 875 s each on 16 vCPUs (AMD EPYC, Intel Xeon).", "r²SCAN+rVV10 elastic constants in VASP, 6 runs (99 atoms): 405 to 844 s each on 16 vCPUs (AMD EPYC, Intel Xeon).", "HSE06 levels in VASP, 4 runs (99 atoms): 158 to 330 s each on 16 vCPUs (AMD EPYC, Intel Xeon).", "r²SCAN optical spectrum in VASP, 4 runs (99 atoms): 366 to 507 s each on 16 vCPUs (AMD EPYC, Intel Xeon).", "melt and quench on the learned potential PET-MAD-S 1.6 (with VASP's single points, to correct its pressure), 3 runs (99 atoms): 7,335 to 9,471 s each on 4 vCPUs (AMD EPYC).", "r²SCAN response to a field in VASP (again, by damped steps, as the Born charges had missed their sum rule), 2 runs (99 atoms): 947 to 1,035 s each on 16 vCPUs (Intel Xeon)."]}